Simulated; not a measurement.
{"formula": "SnO2", "space_group": "P4_2/mnm", "property": "phonon-limited carrier mobility", "of": {"carriers": "electrons"}, "method": {"name": "Iterated Boltzmann equation with all phonons and electron–phonon matrix elements in PBEsol at the structure given, dipoles and quadrupoles included, on bands that our own script fitted to HSE06's, without spin–orbit coupling", "program": "ABINIT 10.8.3, and our DFT code for HSE06's bands", "known_error": "It leaves out defects, dopants, polarons and two-phonon scattering, and in our tests ten mobilities of crystals without oxygen came out 0.7 to 3.2 times those measured, and those of KTaO₃'s and anatase's electrons, which lie in bands of d states, five and eight times."}, "notes": ["The conductivity mass is the harmonic mean over three axes.", "Values without an axis are means over directions.", "The acoustic phonons' share is that of the resistivity's mean over directions, on the coarser mesh of wavevectors.", "The remaining notes are on the crystal's structure and ground state.", "The gap of an oxide of Zn, Cd, In or tetravalent Sn in r²SCAN is often half the real one."], "structure": {"cell": {"a": 4.76, "c": 3.201}, "sites": [["Sn", "2a", 0, 0, 0], ["O", "4f", 0.3059, 0.3059, 0]], "relaxed_in": "r²SCAN", "starting_structure": "a calculated one from the Materials Project"}, "values": {"drift_mobility_300K_cm2_per_V_s": 390, "drift_mobility_by_axis_300K_cm2_per_V_s": {"a": 340, "c": 490}, "weighted_mobility_300K_cm2_per_V_s": 43, "diffusion_coefficient_300K_cm2_per_s": 10, "momentum_relaxation_time_300K_fs": 52, "acoustic_branches_share_of_resistance_to_nearest_5_percent": 0, "conductivity_mass_300K_in_electron_masses": 0.23, "conductivity_mass_by_axis_300K_in_electron_masses": {"a": 0.25, "c": 0.21}, "density_of_states_mass_of_all_valleys_300K_in_electron_masses": 0.23, "effective_density_of_states_300K_1e19_per_cm3": 0.28, "modelled_seebeck_coefficient_at_1e18_per_cm3_300K_microvolt_per_K": -260, "modelled_highest_power_factor_300K_microwatt_per_cm_K2": 4.6, "electronic_permittivity": 4.0, "static_permittivity": 11.9, "highest_phonon_energy_meV": 92}, "measured": ["The measured electron mass is 0.234 mₑ, along c, the longitudinal mass, by cyclotron resonance (Button et al., Physical Review B, 1971).", "The measured electron mass is 0.299 mₑ, in the basal plane, the transverse mass, by cyclotron resonance (Button et al., Physical Review B, 1971).", "The measured static permittivity is 9.58, along c, from infrared spectra, on a single crystal (quoted by Wang et al., arXiv:2401.12158, 2024).", "The measured static permittivity is 13.5, in the basal plane, from infrared spectra, on a single crystal (quoted by Wang et al., arXiv:2401.12158, 2024).", "The measured electronic permittivity is 4.17, along c, on a single crystal (quoted by Wang et al., arXiv:2401.12158, 2024).", "The measured electronic permittivity is 3.79, in the basal plane, on a single crystal (quoted by Wang et al., arXiv:2401.12158, 2024).", "A static permittivity can change greatly with temperature where a phonon is soft."], "ground_state": {"method": "r²SCAN", "program": "our DFT code", "energy_above_hull_meV_per_atom": 0, "magnetic_order": "none"}, "notes_on_the_results": {"notes": ["The electrons lie in one valley at Γ.", "The permittivities are PBEsol's, with its gap widened by 1.92 eV, as much as HSE06 widens it between PBEsol's edges. 1/ε∞ − 1/ε₀, together with the polar phonons' energy, sets how strongly those of long wavelength scatter. At shorter wavelengths the scattering keeps more of PBEsol's own screening.", "The Seebeck coefficient and the power factor are from a model with these carriers alone, in which the conductivity is a power of the energy, fitted to the Boltzmann equation's solution. The power factor is the highest within the doping that the model covers, at about 3 × 10¹⁸ per cm³. The model leaves out scattering by dopants, screening by their carriers, and phonon drag. In our tests on 19 samples of seven crystals, within the doping that it covers, it gave 0.3 to 1.4 times the measured Seebeck coefficients, and typically 0.8 times. It gave 1.2 to 6 times four measured power factors.", "With PBEsol's own bands (conductivity mass 0.19 mₑ) and electronic permittivity (4.8), the mobility would be about 1.4 times as high. With a third as many wavevectors for the carriers, the mobility is 4% higher. That is for the mean. The coarser mesh gives 340 in the basal plane and 550 along c.", "The remaining notes are on the crystal's structure and ground state.", "The crystal's relaxation began in space group Pnnm with 6 atoms in the primitive cell, and ended within 0.03 Å of the higher symmetry of space group P4_2/mnm."]}, "run_times": {"this_property": ["ABINIT, PBEsol search for band valleys with its ground state (6 atoms): 2.0 min on 32 vCPUs (AMD EPYC).", "ABINIT, PBEsol DFPT electron–phonon coupling with its ground state and iterative Boltzmann mobilities (6 atoms, 80-point q-mesh, k-meshes up to 64×64×112 near the band edge): 82 min on 60 vCPUs (AMD EPYC)."]}}